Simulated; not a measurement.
{"formula": "Na5CrBr8", "space_group": "Cmmm", "property": "band gap", "method": {"name": "HSE06, without phonons or spin–orbit coupling", "program": "dft", "known_error": "In our tests on 44 magnetic insulators of 3d metals, HSE06 missed the measured gap, mostly an edge of absorption, by 0.7 eV on average, and was usually too wide."}, "notes": ["The least direct gap is taken within one spin.", "HSE06's band edges were sought on its k-mesh, at points where the ground state's bands lie at or near their edges, and where its own levels pointed to a narrower gap. So a place that symmetry doesn't fix is usually taken from those bands, and is only rough.", "Excitations within a partly filled d shell can absorb light far below this gap.", "Coordinates of k are in the reciprocal axes of the conventional cell.", "The remaining notes are on the crystal's structure and ground state.", "r²SCAN+U+rVV10 can choose the wrong magnetic order, or give one to a crystal that really has none."], "caution": "The crystal's structure or ground state is in some doubt; see the notes after the results.", "values": {"band_gap_eV": 3.32, "gap_type": "between opposite spins", "valence_top_at": "near k = (0, 0, 0.33)", "conduction_bottom_at": "zone-boundary point k = (0, 1, 0)", "least_direct_gap_eV": 3.39, "least_direct_gap_at": "zone-boundary point k = (0, 1, 0)", "sizes_of_the_largest_moments_within_atomic_spheres_μB": {"Cr": 2.96}}, "structure": {"cell": {"a": 8.196, "b": 11.502, "c": 8.264}, "sites": [["Na", "2a", 0, 0, 0], ["Na", "8m", 0.25, 0.25, 0.2424], ["Cr", "2d", 0, 0, 0.5], ["Br", "4i", 0, 0.2552, 0], ["Br", "4j", 0, 0.2218, 0.5], ["Br", "8o", 0.2216, 0, 0.2854]], "relaxed_in": "r²SCAN+U+rVV10 (U = 1 eV on Cr)", "starting_structure": "a calculated one, made by putting other elements into a structure from the Materials Project or the Crystallography Open Database and relaxing it with the learned potential PET-OMat"}, "ground_state": {"method": "r²SCAN+U+rVV10", "program": "dft", "energy_above_hull_meV_per_atom": 21, "band_gap_eV": 2.39, "magnetic_order": "ferromagnetic", "kind_of_order_is_decided_in_this_method": false}, "notes_on_the_results": {"notes": ["The valence top is in the minority spin, and the conduction bottom in the other.", "The remaining notes are on the crystal's structure and ground state.", "The magnetic order is undecided, since the lowest states are too close to rank with confidence. The spins lie 7.1 Å or more apart and hardly couple, so they would be paramagnetic at all but the lowest temperatures."]}, "run_times": {"this_property": ["HSE06 single point with band energies (14 atoms, 3×3×3 k-mesh, bands at 8 k-points, spin-polarised): 42 s on 16 vCPUs (Intel Xeon)."]}}